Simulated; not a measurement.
{"formula": "V3O6(AsO4)", "space_group": "P-4m2", "property": "band gap", "method": {"name": "HSE06, without phonons or spin–orbit coupling, but for the values that name the coupling", "program": "dft", "known_error": "In our tests on 25 oxides of early transition metals to which it gave 2 to 4 eV, HSE06 missed the measured gap, mostly an edge of absorption, by 0.4 eV on average, and was usually too wide."}, "structure": {"cell": {"a": 6.43, "c": 4.169}, "sites": [["V", "1a", 0, 0, 0], ["V", "2g", 0, 0.5, 0.1358], ["As", "1b", 0.5, 0.5, 0], ["O", "2g", 0, 0.5, 0.7573], ["O", "4j", 0.2169, 0, 0.7646], ["O", "4k", 0.2869, 0.5, 0.2358]], "relaxed_in": "r²SCAN+rVV10", "starting_structure": "a calculated one, made by putting other elements into a structure from the Materials Project or the Crystallography Open Database and relaxing it with the learned potential PET-OMat"}, "values": {"band_gap_eV": 3.03, "gap_type": "direct", "valence_top_at": "Γ", "conduction_bottom_at": "Γ", "least_direct_gap_eV": 3.03, "band_gap_with_spin_orbit_eV": 3.03}, "ground_state": {"method": "r²SCAN+rVV10", "program": "dft", "energy_above_hull_meV_per_atom": 18, "band_gap_eV": 1.85, "magnetic_order": "none"}, "notes_on_the_results": {"notes": ["Spin–orbit coupling doesn't change the gap in r²SCAN on this structure, and so is taken not to change HSE06's."]}, "run_times": {"this_property": ["HSE06 single point with band energies (14 atoms, 54 k-points, bands at 4 k-points): 21 s on 16 vCPUs (AMD EPYC).", "r²SCAN single point, 2 runs (14 atoms): 7 s (48 k-points) and 18 s (216 k-points) on 4 vCPUs (AMD EPYC).", "r²SCAN single point with band energies, 2 runs (14 atoms, 48 k-points): 11 s (bands at 3 k-points) and 24 s (bands at 60 k-points) on 4 vCPUs (AMD EPYC).", "r²SCAN+SOC single point with band energies (14 atoms, 48 k-points, with a search for the band edges over many further k-points): 27 s on 16 vCPUs (AMD EPYC).", "Together these used 17 vCPU-minutes.", "Of these, the runs added for a study of the band edges with spin–orbit coupling (methods run: r²SCAN, r²SCAN+SOC) used 11 vCPU-minutes.", "A calculation may also rest on runs that weren't added for it."]}}